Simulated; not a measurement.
{"formula": "Cu2HgSnTe4", "space_group": "I-42m", "property": "point defect", "of": {"defect": "Cu on Hg's site"}, "method": {"name": "HSE06 supercell at one k-point, with the atoms held where r²SCAN+rVV10 left them after a search in PBEsol, and corrected for its size", "program": "VASP 6.6.1, with our DFT code for the band gap and the permittivities, and pydefect 0.10.1 for the correction", "known_error": "This sort of defect wasn't checked systematically, but donors' levels deeper than 0.1 eV were 0.3 eV from measured ones on average, and anion vacancies' 0.5 eV; those tests had no host whose gap r²SCAN closes."}, "notes": ["Charges from +1 to −3 were calculated, in a supercell of 48 atoms whose images lie 11.6 Å apart. There, at one mean-value k-point, away from Γ, VASP relaxed 13 defect structures with PBEsol, and then, with r²SCAN+rVV10, the best at each charge that the defect held. A relaxation stops, often at its first step in the second functional, once it is predicted to gain under 4 meV more in the first or 8 meV in the second, and that gain is counted. One that runs out of steps may have up to 50 meV left. The size correction (after Kumagai and Oba) uses a static permittivity of 13.0 to 14.7 by axis, from our DFT code's perturbation theory with r²SCAN. That functional gives this crystal next to no gap, so the permittivity is a rough one, from a coarse k-mesh that avoids the points of high symmetry, and with the response to a field in HSE06.", "Where Cu has a partly filled d or f shell, its levels are less sure, since its structures and spins are r²SCAN's, and a hybrid too can misplace such a shell.", "A shallow level's depth isn't the hybrid's own, since the model takes its mass and permittivity from the study in r²SCAN.", "The remaining notes are on the crystal's structure and ground state.", "r²SCAN+rVV10 puts Cu's and Ag's filled d levels too high, so such a compound's gap is typically 0.6 to 1.1 eV too narrow, and can close."], "caution": "Some of these results are doubtful; see the notes after them.", "structure": {"cell": {"a": 6.22, "c": 12.295}, "sites": [["Cu", "4d", 0, 0.5, 0.25], ["Hg", "2a", 0, 0, 0], ["Sn", "2b", 0, 0, 0.5], ["Te", "8i", 0.2476, 0.2476, 0.3574]], "relaxed_in": "r²SCAN+rVV10", "starting_structure": "a calculated one from the Materials Project"}, "values": {"host_band_gap_eV": 0.39, "stable_charges": [0, -1], "transition_levels": [{"charges": "0/-1", "above_valence_band_eV": 0.03, "below_conduction_band_eV": 0.36, "kind": "shallow acceptor"}]}, "ground_state": {"method": "r²SCAN+rVV10", "program": "our DFT code", "energy_above_hull_meV_per_atom": 2, "magnetic_order": "none"}, "notes_on_the_results": {"notes": ["VASP then ran HSE06 on two of the defect's structures and on the perfect cell, with the atoms held. Those are the states that were stable in r²SCAN or might become so, and the hybrid hasn't tested any other charge. The valence-band top is the perfect cell's highest level, moved by r²SCAN's step from its k-point to the true top, and the gap of 0.4 eV is HSE06's by our DFT code. Spin–orbit coupling is left out, and may narrow that gap by up to a few tenths of an eV.", "As the Fermi level rises through the gap, the defect's charge goes from 0 to −1. (0/−1) is shallow: no deeper state of its hole was found, and a hydrogen-like model with a calculated band mass of 0.36 free-electron masses binds it by roughly 0.025 eV. No positive state was found to be stable in the gap.", "Counting from the valence-band top, the study from r²SCAN+rVV10's energies, in the same gap, has (0/−1) shallow, about 0.025 eV from the valence-band top by a hydrogen-like model.", "At a charge of −1, it has 4 Te at 2.59 Å, where Hg had 4 Te at 2.83 Å.", "In HSE06 some of the charge is in a band at a charge of 0, so that state is left out.", "These further numbers aren't settled. A state at a charge of 0 isn't counted, since some of the charge is in a band. If it is counted, then by HSE06's own states, at 0 and −1, (0/−1) lies 0.11 eV above the valence-band top. The energy of so spread a hole depends on the cell. At its one k-point, the perfect crystal's highest filled level lies 0.14 eV below the valence-band top, and the hole gains up to 0.09 eV by exchange with itself.", "Places off the site weren't searched at a charge of −1, and so small an ion may lie lower at one. With so narrow a gap in r²SCAN the bands are far from parabolic, so the band mass is rough, and so is a shallow level's depth. Only the nearest neighbours are listed, so longer bonds may be left out.", "In r²SCAN+rVV10 the crystal's bands meet or nearly do, so its step to the valence-band top is rough."]}, "run_times": {"this_property": ["Our DFT code, r²SCAN single point, 2 runs (8 atoms): 10 s (36 k-points) and 32 s (392 k-points) on 4 vCPUs (Intel Xeon).", "Our DFT code, r²SCAN single point with band energies, 2 runs (8 atoms, 200 k-points): 13 s (bands at 100 k-points) and 20 s (bands at 301 k-points) on 16 vCPUs (AMD EPYC).", "Our DFT code, r²SCAN single point with band energies, 2 runs (8 atoms): 13 s (75 k-points, bands at 4 k-points) and 23 s (200 k-points, bands at 7 k-points) on 4 vCPUs (Intel Xeon).", "Our DFT code, HSE06 single point with band energies, 2 runs (8 atoms, 75 k-points): 35 s (bands at 1 k-point) and 80 s (bands at 3 k-points) on 16 vCPUs (AMD EPYC).", "Our DFT code, HSE06 single point (8 atoms, 75 k-points): 46 s on 16 vCPUs (AMD EPYC).", "Our DFT code, r²SCAN DFPT permittivity and Born charges with their ground state, stopped by an error (8 atoms, 32 k-points): 17 s on 16 vCPUs (AMD EPYC).", "Our DFT code, HSE06 DFPT permittivity and Born charges with their ground state (8 atoms, 32 k-points): 32 min on 16 vCPUs (AMD EPYC).", "Our DFT code, r²SCAN DFPT Γ-point phonons with their ground state (8 atoms, 32 k-points): 43 min on 4 vCPUs (Intel Xeon).", "pydefect, finite-size charge corrections, 13 runs: 2 to 4 s each on 4 vCPUs (AMD EPYC), summing to 36 s.", "Its runs, timed or not, include those on the perfect crystal, and the semilocal search for the defect's structures."]}}